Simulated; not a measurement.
{"title": "Selective deposition: binding and first reactions of aniline on methylated amorphous SiO₂ (a model of SiOCH), with 2.8 Si–CH₃ and 1.4 OH per nm²", "notation": "A star marks what is bound to the surface.", "series": [{"series": "Selective deposition: aniline on each surface", "what_changes": "the surface"}, {"series": "Selective deposition: each inhibitor on methylated amorphous SiO₂ (a model of SiOCH), with 2.8 Si–CH₃ and 1.4 OH per nm²", "what_changes": "the inhibitor"}], "method": {"slab": "The slab was cut from a glass that the learned potential PET-MAD-S 1.6 quenched from the melt, and that r²SCAN+rVV10 relaxed to zero stress. Its lower part is held, and the cut bonds there are capped with H or OH. That potential chose which silanols to condense, and CH₃ then took the place of four of the six OH that were left. One OH lies in the open, and the other is sheltered, on a Si that also bears a CH₃. r²SCAN+rVV10 relaxed that, and found none of a learned potential's annealed forms lower. For this record DFT relaxed all but the 34 held atoms of the slab's 109 (Si₂₉C₄H₂₀O₅₆), in a periodic cell of 12.05 by 12.04 Å at 91° (1.45 nm²) that is 32.5 Å high.", "dft": "Plane-wave PAW DFT, with a cutoff of 540 eV (around which the plane waves fade out), the Γ point alone, Gaussian smearing of 0.01 eV and a dipole correction. Each gas is one molecule in a box, at the same cutoff. Structures were converged on r²SCAN+rVV10's own forces, to 0.03 eV/Å unless a doubt says otherwise, by our optimiser, in which a learned potential only chooses the next point. Each energy is then a single point with a search for lower electronic states, magnetic ones included. The values in HSE06-D3(BJ), optB88-vdW, rev-vdW-DF2 and ωB97M-V are such single points on r²SCAN+rVV10's structures, and not those methods' own minima or saddles.", "search_for_poses": "Poses of the whole molecule were proposed by the learned potential PET-MAD-S 1.6.0 and another learned potential, from 240 starts and by brief heating. DFT relaxed 6 of the lowest. The bound state is the lowest that stayed whole, of those and of the reactions' own starts, and a lower one may exist.", "search_for_reactions": "The sorts of reaction were chosen by rule, from the molecule's groups and the face's sites. Each was searched with the potential PET-MAD (PET-MAD-S 1.6, learned from r²SCAN without spin), with D3(BJ) added, from many docked starts at a few sites of each kind and from the lowest poses, by climbing from half-made bonds and by driving them. A second search with a learned potential proposed further paths. DFT followed the likeliest paths of the likeliest sorts, going by their tops and by how firmly their products are held. A product is its own path's, and a lower one may lie at another site. A saddle has a negative curvature in DFT, and was followed down on both sides. No barrier was searched for between the gas, the bound state and a path's own start, unless its outcome or doubts say so. A lower path, or another reaction altogether, may exist.", "warnings": "The optimiser's points go through the program's interface for dynamics, which can warn of a trajectory's energy whenever the search jumps to an unrelated structure. A real change of electronic state at a given structure shows against its single point, and is then listed as a doubt.", "states": "All of these are r²SCAN+rVV10's, unless a key names another method. An atom's number is its place in the cell, and a bonded neighbour is any atom within about 1.3 times the sum of the covalent radii, which at a saddle can be a mere contact. Energies count from the surface before the step, with any arriving gas far away. An imaginary wavenumber is from DFT's curvature along a direction that the optimiser's model gave, so its size is a lower limit. A slab's gap and edges are those of the whole thin slab at its k-points, surface states and underside included, so they aren't the material's own. Where a molecule has no bound empty level, its LUMO is a state of its box. The dipole is the whole cell's, and is positive where its positive end is on top. Lists of vibrations hold the other atoms still, and so can give a smaller imaginary one. Positions are those of the molecule and the atoms that hold it, with the vacuum along +z."}, "known_errors": ["This method's transition states missed our check against measurements: r²SCAN+rVV10 put 18 of 19, mostly of small molecules on silicon and metals, lower against the gas than experiments do, and was off by 0.38 eV on average (76% of their mean size, or 3.7 decades in a rate at 250 °C), and rev-vdW-DF2 by 0.30 eV (59%). A second check judged r²SCAN+rVV10's mean errors by pass marks that we fixed beforehand. Its measurements are mostly of small molecules, and its desorptions mostly of weakly bound ones, near 200 K. The 55 free-energy barriers to desorption from metals were 22% off, mostly too high, which passes, but is no better than guessing one value for all (rev-vdW-DF2 was 30% off, mostly too low, and misses). Without Au and Ag r²SCAN+rVV10's error is 32%, which would miss. The 31 on bare oxides and graphite were 18% off, which passes (rev-vdW-DF2 was 29% off, and misses). The 20 prefactors of desorption were 1.5 decades off, mostly too high, which only just passes, but is no better than guessing one value for all. The 16 free-energy barriers to a first reaction on metals were 26% off, mostly too low, which misses (rev-vdW-DF2 was 26% off, mostly too low, and misses). The 14 free-energy barriers to a layer's decomposition on metals were 51% off, mostly too high, which misses, and is no better than guessing one value for all (rev-vdW-DF2 was 50% off, and misses). The worst was four times too high, in a perfect layer that left its fragments no free site, and 3 more layers gave no value. The 10 chances that a precursor reacts at a collision were 4.2 decades off, too high in 8, which misses, and is no better than guessing one value for all (rev-vdW-DF2 was 4.0 decades off, too high in 8, and misses). About half of those references are our estimates from the dose that saturates a face, whereas the calculation is for its best site. The 12 chances that H₂ or CH₄ reacts at a collision with a metal were 1.6 decades off, too high in 12, which passes (rev-vdW-DF2 was 1.0 decades off, too high in 10, and passes). The 43 full layers' densities were 27% off, which misses. On metals the outcome was right for 42 of 43 molecules that react on heating, and 18 of 27 that leave whole, which misses. Another 5 of its slowest cases hadn't ended. No rate was checked for a precursor of Mo, Ru or Hf, on a native oxide, or for any precursor on a layer.", "In r²SCAN+rVV10, 39 bound states moved by 0.02 eV on average (1% of the binding), and by 0.2 eV at most. The tops of 34 fastest reactions moved by 0.11 eV (11% of the barrier): four were lower by 0.1 to 0.5 eV, and three were higher, the worst by 0.8 and 1.2 eV. Once a slower reaction's top fell by 0.5 eV, which made it the fastest. Both searches share their potentials and their rules for sites, so they can miss the same path.", "Outside the rates, energies are electronic ones, extrapolated to no smearing, with no zero-point, thermal or entropy terms and no spin–orbit coupling. They hold for this slab and coverage, and the slab's size wasn't varied for this case.", "The face is one ideal slab, without steps, defects or impurities other than any that its description names, and it carries one such molecule in each cell.", "These are calculated steps on ideal slabs, and no forecast of whether or where a film grows, even where the methods agree. A rule that we built on such steps called 22 of 50 published cases of selective deposition rightly (44%), where always saying “no selectivity” gets 25.", "The SiOCH slab may not be in its lowest form. "], "doubts": ["This is one patch of 1.5 nm² of one glass, whose sites differ from each other and from other patches'. It has strained small rings, and hollows about 5 Å deep. Its methyls are all on top, where a real low-k film also has them inside, and often pores."], "binding": {"value": {"quantity": "adsorption energy, which is negative where it binds. With its sign turned it's the barrier to desorption, if none lies in the way of adsorption", "eV": {"r²SCAN+rVV10": -0.93, "HSE06-D3(BJ)": -1.05, "optB88-vdW": -1.13, "rev-vdW-DF2": -0.91, "ωB97M-V": -0.98}, "agreement": "The slab's 5 methods with dispersion agree on the sign, and span 0.22 eV, or 24% of r²SCAN+rVV10's value."}, "relaxed_poses_above_the_lowest_in_r²SCAN+rVV10_eV": "0.00, 0.00, 0.12, 0.12, 0.20, 0.22. These are the relaxations' own energies, before any search for a lower magnetic state.", "held_by": "1 hydrogen bond between its N and the face's H and 1 hydrogen bond between its H and the face's O", "shortest_distances_Å": {"its N to the face's H": 1.87, "its H to the face's O": 2.24}, "states": {"the surface alone": {"bonded_neighbours_Å": {"O61": "Si52 1.62, Si67 1.63", "H107": "O106 0.96"}, "bader_charges_e": {"O61": -1.68, "H107": 0.61}, "gap_eV": {"r²SCAN+rVV10": 6.29, "HSE06-D3(BJ)": 7.33}, "band_edges_from_the_vacuum_eV": {"r²SCAN+rVV10": {"highest_filled": -7.73, "lowest_empty": -1.43}, "HSE06-D3(BJ)": {"highest_filled": -8.57, "lowest_empty": -1.24}}, "dipole_e_Å": -0.13}, "the free molecule": {"bonded_neighbours_Å": {"N110": "H117 1.01, H118 1.01, C111 1.39", "H118": "N110 1.01"}, "bader_charges_e": {"N110": -1.15, "H118": 0.39}, "homo_lumo_gap_eV": {"r²SCAN+rVV10": 4.29, "HSE06-D3(BJ)": 5.05}}, "the bound molecule": {"bonded_neighbours_Å": {"O61": "Si52 1.63, Si67 1.64", "H107": "O106 0.99", "N110": "H117 1.01, H118 1.01, C111 1.41", "H118": "N110 1.01"}, "bader_charges_e": {"O61": -1.68, "H107": 0.63, "N110": -1.14, "H118": 0.4, "sum over the atoms from the gas": 0.06}, "gap_eV": {"r²SCAN+rVV10": 4.34, "HSE06-D3(BJ)": 5.01}, "dipole_e_Å": -0.07}}, "vibrations": {"method": "r²SCAN+rVV10, harmonic, with imaginary wavenumbers written as negative", "moving_atoms": "C6H8N", "zero_point_energy_less_the_reactants_eV": 0.06, "wavenumbers_per_cm": [3575, 3486, 3186, 3186, 3181, 3167, 3152, 3148, 1653, 1638, 1628, 1527, 1500, 1381, 1367, 1275, 1200, 1178, 1160, 1089, 1049, 1035, 1020, 998, 979, 920, 888, 842, 827, 781, 717, 711, 634, 538, 508, 430, 415, 365, 249, 115, 86, 72, 53, 43, 33]}, "positions_Å": "Si52 25.90 12.34 12.12; O61 26.82 11.63 13.27; Si67 27.45 10.28 13.95; O106 23.05 12.99 15.88; H107 24.03 13.05 15.85; N110 25.90 13.09 16.02; C111 26.47 14.36 16.27; C112 27.03 15.09 15.22; C113 27.52 16.37 15.45; C114 27.48 16.93 16.72; C115 26.93 16.19 17.77; C116 26.42 14.92 17.54; H117 25.99 12.47 16.81; H118 26.31 12.65 15.20; H119 27.07 14.66 14.23; H120 27.94 16.93 14.62; H121 27.87 17.93 16.90; H122 26.89 16.61 18.76; H123 25.98 14.36 18.36"}, "reactions": [{"sort": "scission of its N–H bond", "equation": "aniline → NHPh* + H*, by N–H scission, opening one of the face's Si–O bonds", "reacting_bonds": {"where_the_path's_search_began": "with the molecule's H brought to an O atom bonded to two Si, and its N to a Si atom bonded to four O, across the bond between those", "bonds_to_form": ["H118–O89", "N110–Si62"], "bonds_to_break": ["N110–H118", "O89–Si62"]}, "outcome": "One saddle was found on the path. At the path's start the molecule had already made a five-fold adduct with the face. Driven back in DFT, that crossed a saddle at about -0.42 eV in r²SCAN+rVV10, which isn't clearly above the rest of the path.", "values": [{"quantity": "barrier, from the bound molecule to the highest saddle", "eV": {"r²SCAN+rVV10": 1.51, "HSE06-D3(BJ)": 1.48, "optB88-vdW": 1.6, "rev-vdW-DF2": 1.56, "ωB97M-V": 1.52}, "agreement": "The slab's 5 methods with dispersion span 0.12 eV, or 8% of r²SCAN+rVV10's value."}, {"quantity": "energy of the highest saddle, from the reactants apart", "eV": {"r²SCAN+rVV10": 0.58, "HSE06-D3(BJ)": 0.43, "optB88-vdW": 0.48, "rev-vdW-DF2": 0.65, "ωB97M-V": 0.53}, "agreement": "The slab's 5 methods with dispersion agree on the sign, and span 0.22 eV, or 38% of r²SCAN+rVV10's value."}, {"quantity": "reaction energy with all the products on the surface, from the reactants apart", "eV": {"r²SCAN+rVV10": -0.54, "HSE06-D3(BJ)": -0.63, "optB88-vdW": -0.53, "rev-vdW-DF2": -0.33, "ωB97M-V": -0.61}, "agreement": "The slab's 5 methods with dispersion agree on the sign, and span 0.30 eV, or 56% of r²SCAN+rVV10's value."}], "states": [{"state": "the path's start", "is": "a minimum", "energy_eV": -0.55, "lengths_Å": {"H118–O89": 2.22, "N110–Si62": 2.01, "N110–H118": 1.02, "O89–Si62": 1.7}, "bonded_neighbours_Å": {"Si62": "O68 1.65, O49 1.68, O56 1.69, O89 1.70, N110 2.01", "O89": "Si75 1.59, Si62 1.70", "N110": "H118 1.02, H117 1.02, C111 1.45, Si62 2.01", "H118": "N110 1.02"}, "bader_charges_e": {"Si62": 3.33, "O89": -1.68, "N110": -1.26, "H118": 0.42, "sum over the atoms from the gas": 0.08}, "gap_eV": {"r²SCAN+rVV10": 5.12, "HSE06-D3(BJ)": 5.93}, "dipole_e_Å": 0.16}, {"state": "the saddle", "is": "a saddle", "energy_eV": 0.58, "lengths_Å": {"H118–O89": 1.08, "N110–Si62": 1.84, "N110–H118": 1.48, "O89–Si62": 1.95}, "angles_deg": {"N110–H118–O89": 129, "Si62–O89–H118": 80, "H118–N110–Si62": 75, "O89–Si62–N110": 76}, "imaginary_wavenumber_per_cm": 434, "bonded_neighbours_Å": {"Si62": "O68 1.64, O56 1.65, O49 1.67, O89 1.95, N110 1.84", "O89": "H118 1.08, Si75 1.63, Si62 1.95", "N110": "H117 1.02, C111 1.43, Si62 1.84", "H118": "O89 1.08"}, "bader_charges_e": {"Si62": 3.32, "O89": -1.56, "N110": -1.49, "H118": 0.61, "sum over the atoms from the gas": -0.06}, "gap_eV": {"r²SCAN+rVV10": 4.87, "HSE06-D3(BJ)": 5.57}, "dipole_e_Å": 0.03}, {"state": "the path's end", "is": "a minimum", "energy_eV": -0.54, "lengths_Å": {"H118–O89": 0.97, "N110–Si62": 1.7, "N110–H118": 3.22, "O89–Si62": 3.31}, "bonded_neighbours_Å": {"Si62": "O56 1.60, O68 1.61, O49 1.65, N110 1.70", "O89": "H118 0.97, Si75 1.61", "N110": "H117 1.01, C111 1.40, Si62 1.70", "H118": "O89 0.97"}, "bader_charges_e": {"Si62": 3.32, "O89": -1.52, "N110": -1.61, "H118": 0.67, "sum over the atoms from the gas": -0.11}, "gap_eV": {"r²SCAN+rVV10": 4.24, "HSE06-D3(BJ)": 4.87}, "dipole_e_Å": -0.15}], "vibrations_at_its_top": {"method": "r²SCAN+rVV10, harmonic, with imaginary wavenumbers written as negative", "moving_atoms": "C6H7NO2Si", "zero_point_energy_less_the_reactants_eV": -0.05, "wavenumbers_per_cm": [3471, 3187, 3178, 3170, 3160, 3147, 2081, 1634, 1619, 1522, 1486, 1373, 1359, 1304, 1255, 1199, 1180, 1170, 1099, 1050, 1022, 1009, 986, 939, 925, 902, 882, 853, 812, 785, 728, 711, 681, 637, 625, 584, 571, 539, 488, 444, 428, 422, 349, 336, 204, 184, 113, 88, 70, 34, -338]}, "positions_Å": {"the saddle": "O49 1.63 6.67 11.54; O56 1.64 4.39 12.55; Si62 1.61 5.96 13.05; O68 0.28 5.89 14.00; Si75 1.03 8.84 14.54; O89 1.91 7.78 13.66; N110 3.20 5.87 13.97; C111 3.28 4.91 15.02; C112 3.54 3.56 14.76; C113 3.56 2.64 15.80; C114 3.34 3.05 17.11; C115 3.11 4.39 17.38; C116 3.08 5.32 16.34; H117 3.95 5.73 13.30; H118 2.77 7.28 14.09; H119 3.71 3.24 13.74; H120 3.77 1.60 15.58; H121 3.36 2.33 17.92; H122 2.96 4.72 18.40; H123 2.91 6.37 16.54", "the path's end": "O49 1.76 6.85 11.71; O56 1.94 4.34 12.36; Si62 1.67 5.80 12.98; O68 0.21 5.80 13.65; Si75 0.76 9.13 14.32; O89 0.87 8.99 12.72; N110 2.89 6.25 14.08; C111 3.10 5.67 15.34; C112 2.79 4.32 15.56; C113 2.95 3.77 16.83; C114 3.45 4.53 17.87; C115 3.80 5.86 17.64; C116 3.62 6.43 16.39; H117 3.32 7.16 13.97; H118 1.14 8.21 12.21; H119 2.42 3.71 14.75; H120 2.69 2.73 16.99; H121 3.58 4.10 18.86; H122 4.19 6.47 18.45; H123 3.86 7.48 16.22"}}, {"sort": "condensation of its N–H with the face's O–H group", "equation": "OH* + aniline → NHPh* + H₂O", "reacting_bonds": {"where_the_path's_search_began": "in place of an OH bonded to one Si", "bonds_to_form": ["H118–O106", "Si71–N110"], "bonds_to_break": ["N110–H118", "Si71–O106"]}, "outcome": "One saddle was found on the path.", "values": [{"quantity": "barrier, from the bound molecule to the highest saddle", "eV": {"r²SCAN+rVV10": 1.76, "HSE06-D3(BJ)": 1.82, "optB88-vdW": 1.8, "rev-vdW-DF2": 1.75, "ωB97M-V": 1.8}, "agreement": "The slab's 5 methods with dispersion span 0.07 eV, or 4% of r²SCAN+rVV10's value."}, {"quantity": "energy of the highest saddle, from the reactants apart", "eV": {"r²SCAN+rVV10": 0.83, "HSE06-D3(BJ)": 0.77, "optB88-vdW": 0.67, "rev-vdW-DF2": 0.85, "ωB97M-V": 0.82}, "agreement": "The slab's 5 methods with dispersion agree on the sign, and span 0.18 eV, or 22% of r²SCAN+rVV10's value."}, {"quantity": "reaction energy with all the products on the surface, from the reactants apart", "eV": {"r²SCAN+rVV10": -0.21, "HSE06-D3(BJ)": -0.34, "optB88-vdW": -0.39, "rev-vdW-DF2": -0.17, "ωB97M-V": -0.31}, "agreement": "The slab's 5 methods with dispersion agree on the sign, and span 0.22 eV, or 105% of r²SCAN+rVV10's value."}, {"quantity": "reaction energy with the by-product in the gas, from the reactants apart", "eV": {"r²SCAN+rVV10": 0.24, "HSE06-D3(BJ)": 0.08, "optB88-vdW": 0.06, "rev-vdW-DF2": 0.23, "ωB97M-V": 0.11}, "agreement": "The slab's 5 methods with dispersion agree on the sign, and span 0.18 eV, or 75% of r²SCAN+rVV10's value."}, {"quantity": "desorption energy of the by-product, which includes the surface's relaxation afterwards, with no barrier searched for", "eV": {"r²SCAN+rVV10": 0.45, "HSE06-D3(BJ)": 0.42, "optB88-vdW": 0.45, "rev-vdW-DF2": 0.4, "ωB97M-V": 0.41}, "agreement": "The slab's 5 methods with dispersion agree on the sign, and span 0.05 eV, or 11% of r²SCAN+rVV10's value."}], "states": [{"state": "the saddle", "is": "a saddle", "energy_eV": 0.83, "lengths_Å": {"H118–O106": 1.21, "Si71–N110": 1.84, "N110–H118": 1.3, "Si71–O106": 1.95}, "angles_deg": {"N110–H118–O106": 133, "Si71–O106–H118": 75, "H118–N110–Si71": 77, "O106–Si71–N110": 75}, "imaginary_wavenumber_per_cm": 1103, "bonded_neighbours_Å": {"Si71": "O78 1.63, O66 1.67, O65 1.68, O106 1.95, N110 1.84", "O106": "H107 0.96, H118 1.21, Si71 1.95", "N110": "H117 1.02, H118 1.30, C111 1.43, Si71 1.84", "H118": "O106 1.21, N110 1.30"}, "bader_charges_e": {"Si71": 3.32, "O106": -1.29, "N110": -1.47, "H118": 0.57}, "gap_eV": {"r²SCAN+rVV10": 4.91, "HSE06-D3(BJ)": 5.56}, "dipole_e_Å": 0.1}, {"state": "the path's end", "is": "a minimum", "energy_eV": -0.21, "lengths_Å": {"H118–O106": 0.96, "Si71–N110": 1.7, "N110–H118": 3.66, "Si71–O106": 3.68}, "bonded_neighbours_Å": {"Si71": "O78 1.61, O65 1.62, O66 1.65, N110 1.70", "O106": "H118 0.96, H107 0.97", "N110": "H117 1.02, C111 1.41, Si71 1.70", "H118": "O106 0.96"}, "bader_charges_e": {"Si71": 3.33, "O106": -1.18, "N110": -1.59, "H118": 0.57}, "gap_eV": {"r²SCAN+rVV10": 3.81, "HSE06-D3(BJ)": 4.47}, "dipole_e_Å": -0.27}, {"state": "the surface after the step", "is": "a minimum", "lengths_Å": {"Si71–N110": 1.7}, "bonded_neighbours_Å": {"Si71": "O78 1.61, O65 1.62, O66 1.65, N110 1.70", "N110": "H117 1.01, C111 1.41, Si71 1.70"}, "bader_charges_e": {"Si71": 3.33, "N110": -1.58}, "gap_eV": {"r²SCAN+rVV10": 4.15, "HSE06-D3(BJ)": 4.8}, "band_edges_from_the_vacuum_eV": {"r²SCAN+rVV10": {"highest_filled": -5.38, "lowest_empty": -1.23}, "HSE06-D3(BJ)": {"highest_filled": -5.83, "lowest_empty": -1.03}}, "dipole_e_Å": 0.0}]}], "rates": {"about": "Rates are by transition-state theory, from each named method's energies on r²SCAN+rVV10's structures, with a value for each temperature. The spread is the range of the methods' logarithms. rev-vdW-DF2 and optB88-vdW are close kin, so their agreement shows little. Gases are ideal, with their translation, rigid rotation, symmetry number and spin. Calculated vibrations are r²SCAN+rVV10's harmonic ones, of the whole molecule and of the surface's light atoms that it engages. A small imaginary one counts as real, and any under 50 cm⁻¹ is raised to that. Estimated vibrations come from a rule of ours, which turns a gas's rigid motions into soft vibrations and is fitted to calculated ones, so their prefactors are only typical ones. On 919 calculated states, most of them outside that fit, it misses the free energy's thermal part by 12% on average (about 13-fold in a rate at 280 °C), and by far more with bulky ligands, so it's shifted to match a like calculated state where there is one. Every site is taken to cover 0.2 nm², to match the calculated one, to ignore its neighbours and to trap each molecule that strikes it while it's empty. Desorption follows from that by detailed balance. “At once” marks a constant over kT/h, about 10¹³ s⁻¹, where this theory fails and no spread is given. A reaction's rate is how fast an unreacted site is converted for good, if that were its only reaction. A product can fall back until its by-product leaves, or until a further step uses it up, which is assumed to take a second. Only the time that a site spends unreacted is counted, so a rate can exceed that step's. The rate includes the wait for a molecule, so it can't exceed the collisions, and methods that all reach that limit may still differ on the barrier. Tunnelling, other conformers and a weakly bound molecule's free gliding are left out, so the spread isn't the whole error. These are single steps on an ideal face, and not rates of growth.", "celsius": [150, 250, 350, 450], "gas_pressure_Pa": 10, "log10_collisions_with_a_site_per_second": [4.4, 4.4, 4.3, 4.3], "the_whole_molecule": {"vibrations": "calculated", "entropy_of_adsorption_J_per_mol_K_at_250_C_and_1_bar": -180, "desorption": {"log10_prefactor_per_second_at_250_C": 17.6, "arrhenius_activation_energy_eV_at_250_C": {"r²SCAN+rVV10": 0.82, "rev-vdW-DF2": 0.8, "optB88-vdW": 1.02, "HSE06-D3(BJ)": 0.94, "ωB97M-V": 0.87}, "log10_rate_constant_per_second": {"r²SCAN+rVV10": [7.8, 9.7, 10.9, 11.8], "rev-vdW-DF2": [8.1, 9.9, 11.1, 12.0], "optB88-vdW": [5.4, 7.8, 9.3, 10.4], "HSE06-D3(BJ)": [6.3, 8.5, 9.9, 11.0], "ωB97M-V": [7.2, 9.2, 10.5, 11.5], "spread": [2.7, 2.1, 1.8, 1.6]}}, "log10_share_of_sites_taken_if_it_did_not_react": {"r²SCAN+rVV10": [-3.4, -5.3, -6.6, -7.5], "rev-vdW-DF2": [-3.6, -5.5, -6.8, -7.7], "optB88-vdW": [-1.0, -3.4, -5.0, -6.1], "HSE06-D3(BJ)": [-1.9, -4.1, -5.6, -6.7], "ωB97M-V": [-2.7, -4.8, -6.2, -7.1], "spread": [2.6, 2.1, 1.8, 1.6]}}, "reactions": [{"equation": "aniline → NHPh* + H*, by N–H scission, opening one of the face's Si–O bonds", "note": "By r²SCAN+rVV10 at 250 °C its product mostly falls back, so its rate rests on the assumed further step, and would be higher if that is quicker.", "vibrations": "calculated", "over_its_transition_state_from_the_bound_molecule": {"log10_prefactor_per_second_at_250_C": 12.2, "arrhenius_activation_energy_eV_at_250_C": {"r²SCAN+rVV10": 1.41, "rev-vdW-DF2": 1.46, "optB88-vdW": 1.51, "HSE06-D3(BJ)": 1.39, "ωB97M-V": 1.42}, "log10_rate_constant_per_second": {"r²SCAN+rVV10": [-4.7, -1.5, 0.7, 2.3], "rev-vdW-DF2": [-5.2, -1.9, 0.3, 2.0], "optB88-vdW": [-5.8, -2.4, -0.1, 1.6], "HSE06-D3(BJ)": [-4.4, -1.2, 0.9, 2.5], "ωB97M-V": [-4.8, -1.5, 0.7, 2.3], "spread": [1.4, 1.2, 1.0, 0.9]}}, "log10_reverse_rate_constant_per_second": {"r²SCAN+rVV10": [-0.1, 2.3, 3.9, 5.1], "rev-vdW-DF2": [1.7, 3.7, 5.1, 6.1], "optB88-vdW": [1.3, 3.5, 4.9, 5.9], "HSE06-D3(BJ)": [0.6, 2.9, 4.4, 5.5], "ωB97M-V": [-0.3, 2.1, 3.8, 5.0], "spread": [2.0, 1.6, 1.3, 1.1]}, "log10_rate_of_first_reaching_its_product_per_site_per_second": {"r²SCAN+rVV10": [-8.1, -6.8, -5.9, -5.2], "rev-vdW-DF2": [-8.9, -7.4, -6.4, -5.7], "optB88-vdW": [-6.9, -5.8, -5.0, -4.5], "HSE06-D3(BJ)": [-6.3, -5.4, -4.7, -4.2], "ωB97M-V": [-7.5, -6.3, -5.5, -4.9], "spread": [2.6, 2.0, 1.7, 1.5]}, "log10_rate_per_site_per_second_if_it_were_the_only_reaction": {"r²SCAN+rVV10": [-8.3, -9.1, -9.8, -10.3], "rev-vdW-DF2": [-10.6, -11.2, -11.6, -11.8], "optB88-vdW": [-8.2, -9.2, -9.9, -10.4], "HSE06-D3(BJ)": [-7.1, -8.3, -9.1, -9.7], "ωB97M-V": [-7.7, -8.5, -9.3, -9.9], "spread": [3.5, 2.9, 2.5, 2.1]}}, {"equation": "OH* + aniline → NHPh* + H₂O", "vibrations": "calculated and estimated", "over_its_transition_state_from_the_bound_molecule": {"log10_prefactor_per_second_at_250_C": 11.8, "arrhenius_activation_energy_eV_at_250_C": {"r²SCAN+rVV10": 1.66, "rev-vdW-DF2": 1.66, "optB88-vdW": 1.71, "HSE06-D3(BJ)": 1.73, "ωB97M-V": 1.71}, "log10_rate_constant_per_second": {"r²SCAN+rVV10": [-8.0, -4.2, -1.6, 0.3], "rev-vdW-DF2": [-7.9, -4.2, -1.6, 0.3], "optB88-vdW": [-8.5, -4.6, -1.9, 0.0], "HSE06-D3(BJ)": [-8.7, -4.8, -2.1, -0.2], "ωB97M-V": [-8.5, -4.6, -2.0, 0.0], "spread": [0.8, 0.6, 0.5, 0.5]}}, "log10_reverse_rate_constant_per_second": {"r²SCAN+rVV10": [0.9, 3.2, 4.8, 6.0], "rev-vdW-DF2": [1.1, 3.4, 4.9, 6.1], "optB88-vdW": [0.6, 3.0, 4.6, 5.8], "HSE06-D3(BJ)": [0.0, 2.5, 4.2, 5.4], "ωB97M-V": [-0.2, 2.3, 4.1, 5.3], "spread": [1.3, 1.1, 0.8, 0.8]}, "desorption_of_its_by_product": {"log10_prefactor_per_second_at_250_C": 16.6, "arrhenius_activation_energy_eV_at_250_C": {"r²SCAN+rVV10": 0.41, "optB88-vdW": 0.41, "HSE06-D3(BJ)": 0.38, "ωB97M-V": 0.37}, "log10_rate_constant_per_second": {"r²SCAN+rVV10": [11.7, 12.6, "at once", "at once"], "rev-vdW-DF2": [12.3, "at once", "at once", "at once"], "optB88-vdW": [11.7, 12.6, "at once", "at once"], "HSE06-D3(BJ)": [12.1, 12.9, "at once", "at once"], "ωB97M-V": [12.1, 13.0, "at once", "at once"], "spread": [0.6, null, null, null]}}, "log10_chance_that_a_colliding_molecule_reacts_before_it_leaves": {"r²SCAN+rVV10": [-15.8, -13.9, -12.5, -11.6], "rev-vdW-DF2": [-16.0, -14.1, -12.7, -11.7], "optB88-vdW": [-13.9, -12.3, -11.3, -10.5], "HSE06-D3(BJ)": [-15.0, -13.3, -12.1, -11.1], "ωB97M-V": [-15.6, -13.8, -12.5, -11.5], "spread": [2.1, 1.8, 1.4, 1.2]}, "log10_rate_per_site_per_second_if_it_were_the_only_reaction": {"r²SCAN+rVV10": [-11.3, -9.5, -8.2, -7.3], "rev-vdW-DF2": [-11.6, -9.7, -8.4, -7.4], "optB88-vdW": [-9.5, -8.0, -6.9, -6.2], "HSE06-D3(BJ)": [-10.6, -8.9, -7.7, -6.8], "ωB97M-V": [-11.2, -9.4, -8.1, -7.2], "spread": [2.1, 1.7, 1.5, 1.2]}}]}, "run_times": ["placing of the adsorbate's starts, by geometry alone: 3 s on 4 vCPUs (AMD EPYC).", "relaxations with a learned potential, and not DFT, 2 runs (123 atoms): 2 to 41 s each on one shared H100.", "anneals by molecular dynamics, and relaxations with a learned potential, and not DFT, 3 runs (120 to 123 atoms): 37 to 60 s each on one shared H100.", "search for poses with the learned potential PET-MAD-S 1.6.0 and D3 (123 atoms): 2,628 s on 16 vCPUs (AMD EPYC).", "r²SCAN+rVV10 relaxation, with the learned potential PET-MAD choosing the steps, 11 runs (109 to 123 atoms): 40 to 90 s each on 16 vCPUs (AMD EPYC, Intel Xeon).", "r²SCAN+rVV10 single point, with a search for lower electronic states, 12 runs (109 to 123 atoms): 48 to 114 s each on 16 vCPUs (AMD EPYC).", "r²SCAN+rVV10 relaxation of a molecule in the DFT code, with the learned potential PET-MAD choosing the steps, 2 runs (3 to 14 atoms): 21 to 25 s each on 8 vCPUs (AMD EPYC).", "r²SCAN+rVV10 single point of a molecule in the DFT code, with a search for lower electronic states, 2 runs (3 to 14 atoms): 17 to 39 s each on 8 vCPUs (AMD EPYC).", "search for the step's paths with the learned potential PET-MAD and D3(BJ), 2 runs (123 atoms): 2,892 to 7,982 s each on 16 vCPUs (AMD EPYC).", "first guesses at the step's saddles with the learned potential PET-MAD and D3(BJ), 2 runs (123 atoms): 358 to 423 s each on 16 vCPUs (AMD EPYC).", "searches for saddles and their ends with a learned potential, and not DFT, 6 runs (123 atoms): 23 to 221 s each on one shared H100.", "turning groups about their bonds, with no energies, 2 runs: 2 s each on 4 vCPUs (AMD EPYC).", "checks of the proposed structures with the learned potential PET-MAD and D3(BJ), 2 runs (123 atoms): 300 to 359 s each on 8 vCPUs (AMD EPYC, Intel Xeon).", "r²SCAN+rVV10 search for saddles and their ends in the DFT code, with the learned potential PET-MAD choosing the steps, 3 runs (123 atoms): 497 to 932 s each on 16 vCPUs (AMD EPYC).", "rev-vdW-DF2 single point of a molecule in the DFT code, with a search for lower electronic states, 2 runs (3 to 14 atoms): 14 to 20 s each on 8 vCPUs (AMD EPYC).", "optB88-vdW single point of a molecule in the DFT code, with a search for lower electronic states, 2 runs (3 to 14 atoms): 15 to 19 s each on 8 vCPUs (AMD EPYC).", "HSE06-D3(BJ) single point of a molecule in the DFT code, with a search for lower electronic states, 2 runs (3 to 14 atoms): 15 to 25 s each on 8 vCPUs (AMD EPYC).", "ωB97M-V single point of a molecule in the DFT code, with a search for lower electronic states, 2 runs (3 to 14 atoms): 39 to 59 s each on 8 vCPUs (AMD EPYC).", "rev-vdW-DF2 single point, with a search for lower electronic states, 2 runs (109 to 123 atoms): 34 to 40 s each on 16 vCPUs (AMD EPYC).", "optB88-vdW single point, with a search for lower electronic states, 2 runs (109 to 123 atoms): 40 to 43 s each on 16 vCPUs (AMD EPYC).", "HSE06-D3(BJ) single point, with a search for lower electronic states, 2 runs (109 to 123 atoms): 16 to 17 s each on one H200.", "ωB97M-V single point, with a search for lower electronic states, 2 runs (109 to 123 atoms): 32 to 35 s each on one H200.", "rev-vdW-DF2 single points on 3 structures in the DFT code, with a search for lower electronic states (123 atoms): 112 s on 16 vCPUs (AMD EPYC).", "optB88-vdW single points on 3 structures in the DFT code, with a search for lower electronic states (123 atoms): 117 s on 16 vCPUs (AMD EPYC).", "HSE06-D3(BJ) single points on 3 structures in the DFT code, with a search for lower electronic states (123 atoms): 48 s on one H200.", "ωB97M-V single points on 3 structures in the DFT code, with a search for lower electronic states (123 atoms): 98 s on one H200.", "rev-vdW-DF2 single points on 4 structures in the DFT code, with a search for lower electronic states (123 atoms): 152 s on 16 vCPUs (AMD EPYC).", "optB88-vdW single points on 4 structures in the DFT code, with a search for lower electronic states (123 atoms): 166 s on 16 vCPUs (AMD EPYC).", "HSE06-D3(BJ) single points on 4 structures in the DFT code, with a search for lower electronic states (123 atoms): 55 s on one H200.", "ωB97M-V single points on 4 structures in the DFT code, with a search for lower electronic states (123 atoms): 126 s on one H200.", "r²SCAN+rVV10 force constants by finite differences in the DFT code, 12 runs (109 to 123 atoms): 55 to 990 s each on 16 vCPUs (AMD EPYC, Intel Xeon).", "r²SCAN+rVV10 force constants by finite differences in the DFT code (14 atoms): 373 s on 8 vCPUs (AMD EPYC)."]}